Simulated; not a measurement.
{"formula": "SrRuO3", "space_group": "Cmcm", "property": "refractive index and optical absorption", "method": {"name": "r²SCAN by independent particles, moved to HSE06's gap, without excitons, local fields, phonons or spin–orbit coupling", "program": "dft", "known_error": "We have no test on magnets, and in our tests on 54 other crystals with direct gaps over 1.2 eV, it missed the refractive index measured below the gap by 3% on average."}, "notes": ["The onsets share the error of HSE06's gap. In our one test on a magnet of a 4d or 5d metal HSE06's gap was about 2 eV wider than the measured one, and in 44 magnetic insulators of 3d metals it missed by 0.7 eV on average.", "The remaining notes are on the crystal's structure and ground state.", "r²SCAN can choose the wrong magnetic order, or give one to a crystal that really has none."], "caution": "Some of these results are doubtful; see the notes after them.", "values": {"refractive_index_at_long_wavelengths": 2.6, "electronic_permittivity": 6.83, "refractive_index_at_589_nm": 2.93, "refractive_index_at_589_nm_by_polarisation": {"along a": 3.0, "along b": 2.35, "along c": 3.45}, "birefringence_at_long_wavelengths": 0.612, "birefringence_at_589_nm": 1.108, "abbe_number": null, "onset_of_direct_absorption_at_1_per_μm_eV": 1.96, "onset_above_band_gap_eV": 0.03, "onset_of_direct_absorption_at_10_per_μm_eV": 2.74, "direct_absorption_at_589_nm_per_μm": 9.8, "efficiency_of_an_ideal_solar_cell_0.5_μm_thick_by_direct_absorption_percent": 23.0}, "structure": {"cell": {"a": 3.203, "b": 10.173, "c": 7.458}, "sites": [["Sr", "4c", 0, 0.2497, 0.25], ["Ru", "4a", 0, 0, 0], ["O", "4c", 0, 0.9441, 0.25], ["O", "8f", 0, 0.3784, 0.5447]], "relaxed_in": "r²SCAN", "starting_structure": "a calculated one from the Materials Project"}, "ground_state": {"method": "r²SCAN", "program": "dft", "energy_above_hull_meV_per_atom": 33, "magnetic_order": "antiferromagnetic"}, "notes_on_the_results": {"notes": ["Every transition is moved up by 1.41 eV, which makes the least direct gap 1.96 eV, as in HSE06. The band gap in HSE06 is 1.93 eV, and without phonons nothing is absorbed between the two.", "The transition across r²SCAN's least direct gap is weak: its Kane energy 2|p|²/m is 0.12 eV, as a mean over polarisations (0.37 along a, 0.00 along b and 0.00 along c). No transition at that point up to 3.0 eV higher has a mean Kane energy of 1 eV.", "Some polarisation reaches 1 per μm at 1.96 eV, and at 2.46 eV all of them do, a spread of 0.50 eV. By axis, it is first reached at 1.96 eV along a, 2.46 eV along b and 2.03 eV along c.", "Up to 9 eV, the mean ε₂, smoothed, has 5 peaks, of which the lowest in energy and the most prominent are 2.4 at 2.1 eV, 9.8 at 3.0 eV, 6.5 at 5.0 eV and 7.2 at 7.0 eV.", "Light of 589 nm lies above the direct gap, so the index there is the real part of a complex one, which we haven't tested and which can change fast with the wavelength. The mean index rises by 0.0182 from 656 to 486 nm, for an Abbe number of 106.1, which doesn't count, since the crystal absorbs at or near those wavelengths.", "The mean indices, the absorption, its onsets and the efficiency are from n and k averaged over the three principal polarisations, whose permittivities are the eigenvalues of the complex tensor. The electronic permittivity is the mean of those eigenvalues in the static limit, and so needn't be the mean index squared. At 589 nm the three polarisations have indices of 2.35, 3.00 and 3.45, and coefficients 4πk/λ of 0.30, 26 and 2.7 per μm. Where the polarisations differ much, a real film or powder can be far from their mean, depending on its grains' size and orientation.", "Sunlight (AM1.5G) offers 16.2 mA/cm² above the band gap of 1.93 eV, of which a film 500 nm thick on a mirror, with no reflection at its front, absorbs 15.4. With only the radiative loss of a perfect absorber with that gap, a film's efficiency would be 23.0%. That is as uncertain as the absorption near the edge.", "The shift exceeds the gap that it corrects, so the strength of the absorption near the edge is uncertain. Where that absorption is strong, the index is uncertain too, even at long wavelengths. In a magnet one shift for all transitions is crude, and those within an ion's own shell, which colour many such crystals, are missing.", "The order of its spins splits polarisations that the given structure makes alike, so the spread of the onsets is unsure, and the birefringence may owe something to that order.", "HSE06 can hold up moments and open a false gap in a compound of a 4d or 5d metal that is really a metal, as many ruthenates and molybdates are.", "The remaining notes are on the crystal's structure and ground state.", "The crystal lies 33 meV per atom above another structure of this formula, one from the Materials Project in space group Pnma.", "Without a U, the gap in r²SCAN of a compound with moments on an open d shell can be several times too narrow.", "The ground state leaves out spin–orbit coupling, which is strong on Ru, and can change or remove the moments, and with them the order and any gap."]}, "run_times": {"this_property": ["HSE06 single point with band energies, 2 runs (20 atoms, 36 k-points, spin-polarised): 49 s (bands at 1 k-point) and 74 s (bands at 11 k-points) on 16 vCPUs (AMD EPYC).", "r²SCAN single point with independent-particle optics, 2 runs (20 atoms, 168 k-points, spin-polarised): 35 s (1 k-point for the optics, 66 empty bands) and 19 min (95 empty bands) on 16 vCPUs (AMD EPYC).", "Together these used 5.8 vCPU-hours."]}}